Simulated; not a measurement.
{"film": "amorphous In–Ga–Zn oxide (In:Ga:Zn = 1:4:1)", "defect": "one added H", "series": "Added H atoms in amorphous In–Ga–Zn oxide (In:Ga:Zn = 1:4:1), from site to site", "method": "Plane-wave PAW DFT in our DFT code, at the one k-point (¼, ¼, ¼) and at the film's own fixed lattice. r²SCAN found the structures, with the middle of a smooth cutoff at 330 eV in the searches and then at 540 eV. HSE06, DD-PBE0 and HISS are single points at those structures, at 510 eV. DD-PBE0 has 1/ε∞ = 0.294 of exact exchange, by the film's calculated ε∞, and HISS is a double range-separated hybrid. An even number of electrons was relaxed without spin, and then tested for a lower magnetic state in r²SCAN, but in the hybrids only at saddles with a narrow gap. \"HSE06, relaxed\" is no single point, but has each structure converged again in HSE06. At each charge DFT relaxed starting structures about the site, and for a full shell that stayed there a learned potential proposed more. The lowest form at the site was taken, which needn't be the lowest in the cell. Where hops were searched, it then settled, step by step, into any lower minimum that it reaches with its electrons kept, either over less than 0.2 eV or, if that minimum is no hop away, by a way no higher than its lowest hop. Values are for the settled form unless they say otherwise. H was searched throughout one sphere, of radius 3.5 Å about an O, so its forms lie at different places. At +1 it's a hydroxyl. At −1 it was searched as H⁻ on metal, and separately as a hydroxyl beside two electrons that metals trap within 4.2 Å of the H, and a level takes the lower of those in each method unless it says otherwise. That second search mostly began by drawing two metals together as the O between them made way. It had no learned potential, hops or settling, so how fast its form arises is unknown, and charge 0 wasn't started from it. A formation energy has the Fermi level at the conduction edge, counts O from ½O₂ and H from ½H₂ at rest, and has Kumagai and Oba's correction for a charge's images. A level (q/q′) is the Fermi level at which those charges tie. Levels are counted from the same method's conduction edge in the perfect cell, with its atoms at rest, so a negative one is in the gap and a positive one in the band. That edge is at Γ, from a 2×2×2 mesh. Electrons that spread over more than a quarter of the atoms are the band's, and give no value. Atoms' shares and charges, lengths and harmonic wavenumbers are r²SCAN's. A free energy adds the ideal gas and three modes for each atom that comes or goes, and no other change in the film's vibrations or edges. To see whether the glass itself had relaxed, each full shell's form was undone, with any missing O put back in the best of up to 25 holes. A form one hop away wasn't, and may include such a gain. It's the end of one of the lowest few hops, and others may end lower. In, Ga and Zn count as bonded to O within 2.65, 2.35 and 2.5 Å, and to H within 2.45, 2.2 and 2.25. A bond to O is broken or made if it passes that by 0.15 Å on both sides. Coordinates are in Å from the O, the vacant site, the H or the middle of two H.", "film's_making": "The film is modelled by 8 cubic, periodic and stoichiometric cells of 174 atoms, with no surface and no hydrogen of their own. A learned potential cooled each from a melt, at 10 K/ps from 1,900 to 700 K, at no pressure. r²SCAN relaxed the cells to zero pressure, though a cube keeps a shear stress of about 1 GPa, and aged them: it put a vacancy (neutral, and +2) or a proton at each O, or a hydride beside each metal atom, relaxed, undid that and relaxed again, and kept any form that was over 0.04 eV lower with no O–O or metal–metal bond. A wider search can still find lower ones. A sputtered or ALD film isn't made so, and its structure may differ.", "known_errors": "At 34 sites r²SCAN's search was repeated with twice the effort and another seed. Of their 60 forms, 49 kept their energy within 0.05 eV. Seven came out lower, by up to 0.4 eV (about 30% of r²SCAN's gap), and four higher, by up to 0.75. Forms in five compositions were relaxed again in cells eight times as large, in r²SCAN at the lower cutoff and with no new search. Some bare vacancies then gave their electrons to the band, and fell by 0.4 to 1.5 eV (30% of r²SCAN's gap or more), so the small cell can hold forms that a film wouldn't. They were all three neutral ones whose filled level lay within 0.3 eV of the conduction edge, three of 13 from there to 0.7, and seven of nine at +1 within 0.6, but none of 13 deeper forms. With electrons kept at the defect, 39 levels moved by 0.05 eV (root mean square; 4% of that gap), and 81 formation energies by 0.06, but 20 others, in which more than five atoms move over 0.5 Å, by 0.18 (15%). At the same structures, 16 r²SCAN levels differed in VASP by 0.04 eV, and 40 formation energies by 0.07 (root mean squares; 3 and 5% of the gap). From each method's conduction edge, 29 levels lay on average 0.57 eV higher in r²SCAN than in the RPA with G₀W₀'s edge, and 0.40 higher in HSE06 (19 and 14% of G₀W₀'s gap). DD-PBE0's and HISS's differed from the RPA's by 2 and 5% of it (root mean squares), though their gaps are 17% wider. Those tests were made before the hydroxyl was searched at −1. With about twice the starts its energy stayed within 0.05 eV at 17 of 24 sites, fell at six, by up to 0.3 eV (about 25% of r²SCAN's gap), and rose at one, by 0.4. A site then also starts from the whole cell's other minima, which lowered about one in eight, by a median of 0.3 eV and up to 1.2. Others may be missed by as much. In cells eight times as large, 20 forms with two electrons trapped beside one H were relaxed again too. Five of the nine whose filled level lay over r²SCAN's conduction edge or within 0.3 eV of it gave them to the band, but none of 11 deeper ones. With their electrons kept, their levels moved by 0.05 eV (root mean square; 3% of r²SCAN's gap). With the hydroxyl, 13 r²SCAN levels differed in VASP by 0.02 eV (2% of the gap), and 11 lay on average 0.57 eV over the RPA's, HSE06's 0.36 over, DD-PBE0's 0.04 under and HISS's 0.06 over (19, 12, 1 and 2% of G₀W₀'s gap). The correction for images puts its whole charge at the H, which by a model of two point charges lowers its level by about 0.02 eV.", "lab_check": "We found no measured thermodynamic level or formation energy of this defect in an amorphous film, so those and their trends with composition are unchecked. r²SCAN and HSE06 make H a shallow donor in crystalline ZnO, In₂O₃ and β-Ga₂O₃, as H or muonium is observed to be, while DD-PBE0 and HISS put its (+1/−1) level 0.3 eV under β-Ga₂O₃'s conduction edge. In dense amorphous InGaZnO₄ each method makes the lowest H⁺ stabler than the lowest H⁻ up to the conduction edge, in all eight cells, and in HSE06 no neutral atom was stable at any of 58 sites, as measured carriers and muons imply. A hydroxyl beside two trapped electrons, which was searched after that check, is stabler than the cell's lowest H⁺ at the edge in one of them in DD-PBE0 and HISS, and in none in r²SCAN or HSE06. With no bar set, H⁻'s filled level there (at the 50 or so sites where it stood out from the valence band) was on average 27% shallower in HSE06 than a measured state that grows with H but may be OH's, and 3 to 6% deeper in HISS and DD-PBE0. Five of hydrogen's harmonic wavenumbers in crystalline ZnO and In₂O₃ were 5.3% from measured ones in r²SCAN (root mean square, with the stretches' anharmonicity taken out), which just misses our bar of 5%. HSE06's gap of amorphous InGaZnO₄ is 21% under measured ones, and DD-PBE0's and HISS's are 8 to 9% over.", "cell": {"atoms": "In12 Ga48 Zn12 O102", "side_Å": 12.8, "film's_density_g/cm³": 5.53}, "site": "cell 8, site 169, an O that was chosen at random, apart from its cell's others", "cell's_gap_eV": {"r²SCAN": 1.56, "HSE06": 2.76, "DD-PBE0": 3.91, "HISS": 3.7, "HSE06, relaxed": 2.81}, "calculated_static_permittivity_in_the_correction": 11.9, "charges": [{"charge": "+1", "starting_structures": "58, of which 19 went to another place or bonding", "hydrogen_is": "a hydroxyl", "hydrogen": [{"nearest_O_Å": 0.973, "next_O_Å": 1.98, "between_those_O_Å": 2.86, "nearest_O's_metals": "Zn at 1.91 Å (4 O), In at 2.18 Å (6 O)", "Bader_charge_e": 0.59}], "from_the_chosen_site_Å": 3.24, "film's_change": {"furthest_move": "Ga by 1.16 Å", "move_over_0.5_Å": "1 Ga", "bonds_broken": "1 Ga–O", "bonds_made": "1 Ga–O"}, "atoms_within_3.5_Å_xyz": "H 0.00 0.00 0.00; O 0.34 -0.46 0.79; O -0.25 0.02 -1.97; Zn 0.62 0.86 2.14; Ga 1.37 -0.93 -2.02; In -1.11 -1.94 1.45; Ga -1.39 -1.58 -1.99; O -2.64 -0.44 1.12; O 0.36 -2.41 -1.70; O 2.90 -0.46 -1.16; O 1.50 2.43 1.44; O -2.60 1.79 -0.55; O -0.34 2.90 -1.33; Ga -0.60 1.72 -2.71; O -1.27 1.65 2.55; O -2.10 -2.55 -0.42; Ga -2.74 1.47 1.39", "H's_wavenumbers_cm⁻¹": [3588, 978, 743], "formation_energy_eV": {"r²SCAN": -0.45, "HSE06": -0.23, "DD-PBE0": 0.25, "HISS": 0.19, "HSE06, relaxed": -0.19}, "of_which_the_images'_correction_in_r²SCAN_eV": 0.12, "to_add_for_a_free_energy_eV": {"for its H, against 0.05 bar of H₂": {"100 °C": 0.45}}}, {"charge": "0", "searched_without": "any start from the hydroxyl beside trapped electrons, which with one electron may be a form too, and the lowest", "starting_structures": "2, of which 2 gave electrons to the conduction band", "no_form": "r²SCAN found none here, and the hybrids weren't tried."}, {"charge": "−1", "searched_as": "H⁻ on metal", "starting_structures": "45, of which 12 went to another place or bonding and 12 gave electrons to the conduction band", "hydrogen_is": "H on metal", "hydrogen": [{"nearest_O_Å": 2.305, "its_metals": "Ga at 1.62 Å (4 O), Ga at 1.86 Å (5 O)", "Bader_charge_e": -0.47}], "from_the_chosen_site_Å": 2.82, "film's_change": {"furthest_move": "Ga by 1.69 Å", "move_over_0.5_Å": "2 Ga and 2 O", "bonds_broken": "1 In–O and 3 Ga–O", "bonds_made": "1 In–O and 3 Ga–O"}, "atoms_within_3.5_Å_xyz": "H 0.00 0.00 0.00; Ga -1.26 -0.79 0.64; Ga 0.94 1.60 -0.07; O -0.35 1.54 -1.68; O 1.62 0.77 1.52; O 0.31 -2.18 0.89; O -2.41 0.16 -0.62; O -0.38 -1.60 -1.92; O -0.69 2.29 0.97; Zn 1.09 -0.97 2.24; Ga 0.98 -2.36 -0.86; O -1.14 -0.17 2.44; Ga -1.87 1.99 -0.46; Ga -0.72 0.07 -2.76; O 2.58 0.96 -0.89; Ga -0.98 1.68 2.73; O -2.45 -2.18 1.03", "H's_wavenumbers_cm⁻¹": [1732, 1036, 938], "highest_filled_Kohn–Sham_level_with_over_8%_on_H,_where_near_or_over_the_valence_edge_eV": {"r²SCAN": -1.71, "HSE06": -2.62, "DD-PBE0": -3.73, "HISS": -3.51, "HSE06, relaxed": -2.64}, "formation_energy_eV": {"r²SCAN": 1.02, "HSE06": 0.97, "DD-PBE0": 0.55, "HISS": 0.78, "HSE06, relaxed": 0.94}, "of_which_the_images'_correction_in_r²SCAN_eV": 0.08, "to_add_for_a_free_energy_eV": {"for its H, against 0.05 bar of H₂": {"100 °C": 0.35}}}, {"charge": "−1", "searched_as": "a hydroxyl beside two trapped electrons", "starting_structures": "89, of which 15 went to another place or bonding, 40 gave electrons to the conduction band and 5 trapped their charge elsewhere in the film", "hydrogen_is": "a hydroxyl", "hydrogen": [{"nearest_O_Å": 0.993, "next_O_Å": 1.7, "between_those_O_Å": 2.68, "nearest_O's_metals": "Ga at 2.06 Å (5 O), In at 2.12 Å (5 O)", "Bader_charge_e": 0.6}], "trapped_electrons": {"of_the_highest_filled_level": "In with 4 O has 17% (and gains 0.60 e), Ga with 4 O has 13% (and gains 0.43 e)", "closest_of_those_metals": "In–Ga at 2.91 Å, against 3.56 in the perfect film"}, "from_the_chosen_site_Å": 3.34, "film's_change": {"furthest_move": "O by 2.11 Å", "move_over_0.5_Å": "1 O, 1 In and 1 Zn", "bonds_broken": "1 In–O, 2 Ga–O and 2 Zn–O", "bonds_made": "1 Ga–O and 1 Zn–O"}, "atoms_within_3.5_Å_xyz": "H 0.00 0.00 0.00; O 0.82 0.56 0.04; O -1.44 -0.85 -0.30; Ga -0.66 -1.32 -1.90; In 0.02 1.93 1.44; O 1.21 -1.23 -1.69; Ga 1.47 -1.97 0.01; O 0.20 -2.04 1.40; Zn -2.42 0.60 0.63; Ga 2.05 0.49 -1.61; O -1.46 2.25 -0.10; In -0.74 1.61 -2.37; O -1.51 0.75 2.45; Ga -1.40 -2.61 0.60; O 1.54 0.96 2.63; Ga 2.91 0.44 1.49; O 2.79 -1.47 1.20; O 1.36 2.00 -2.38; O 3.31 0.95 -0.28; O -0.96 -3.09 -1.25", "H's_wavenumbers_cm⁻¹": [3111, 1311, 884], "trapped_electrons'_Kohn–Sham_level_eV": {"r²SCAN": -1.01, "HSE06": -1.7, "DD-PBE0": -2.72, "HISS": -2.32, "HSE06, relaxed": -1.76}, "formation_energy_eV": {"r²SCAN": 1.52, "HSE06": 1.24, "DD-PBE0": 0.77, "HISS": 0.95, "HSE06, relaxed": 1.22}, "of_which_the_images'_correction_in_r²SCAN_eV": 0.11, "to_add_for_a_free_energy_eV": {"for its H, against 0.05 bar of H₂": {"100 °C": 0.45}}, "relaxed_at_+1,_in_r²SCAN_at_the_lower_cutoff": {"over_the_form_given_at_+1_eV": 1.13, "film's_furthest_atom_from_its_first_place_Å": 0.91}}], "level_(+1/−1)_from_the_conduction_edge_eV": {"r²SCAN": 0.74, "HSE06": 0.6, "DD-PBE0": 0.15, "HISS": 0.3, "HSE06, relaxed": 0.56}, "that_level_with_each_form_at_−1_eV": {"searched as H⁻ on metal": {"r²SCAN": 0.74, "HSE06": 0.6, "DD-PBE0": 0.15, "HISS": 0.3, "HSE06, relaxed": 0.56}, "searched as a hydroxyl beside two trapped electrons": {"r²SCAN": 0.99, "HSE06": 0.73, "DD-PBE0": 0.26, "HISS": 0.38, "HSE06, relaxed": 0.7}}, "stable_charge_at_the_conduction_edge,_before_any_hop": {"r²SCAN": "+1", "HSE06": "+1", "DD-PBE0": "+1", "HISS": "+1", "HSE06, relaxed": "+1"}, "those_methods_agree_on_it": true, "notes": ["In the second form at −1, a start whose charge was trapped further off, and so doesn't count as this defect's, lay 0.4 eV lower in the search."], "note_on_the_runs": "A run of rough relaxations has up to four, with the time of all and the steps of the longest.", "run_times": ["rough r²SCAN relaxations of a search, in our DFT code, 30 runs (174 to 175 atoms): 40 to 620 s each on 8 vCPUs (AMD EPYC, Intel Xeon).", "relaxations with a learned potential, and not DFT, 2 runs (175 atoms): 8 s each on one shared H100.", "rough r²SCAN relaxations of a search, in our DFT code, 29 runs (174 to 175 atoms): 117 to 1,518 s each on 4 vCPUs (AMD EPYC, AMD EPYC 9755, Intel Xeon).", "r²SCAN relaxation and single point, in our DFT code, 5 runs (174 to 175 atoms): 142 to 650 s each on 8 vCPUs (AMD EPYC, Intel Xeon).", "single points in HSE06, DD-PBE0, HISS, with the search for lower states, in our DFT code, 4 runs (174 to 175 atoms): 47 to 66 s each on one H100.", "HSE06 relaxation and single point, in our DFT code, 4 runs (174 to 175 atoms): 21 to 30 s each on one H100.", "r²SCAN force constants by finite differences, in our DFT code, 3 runs (175 atoms): 242 to 781 s each on 8 vCPUs (Intel Xeon).", "the molecule H₂ in each method, in our DFT code (2 atoms): 68 s on one H200.", "single points in r²SCAN, HSE06, DD-PBE0, HISS, with the search for lower states, in our DFT code (174 atoms): 137 s on one H100.", "single points in HSE06, with the search for lower states, in our DFT code (174 atoms): 43 s on one H100."]}